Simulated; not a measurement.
{"formula": "KH2F3", "space_group": "C2/c", "property": "Bader charges", "method": {"name": "r²SCAN, with Bader's analysis of the density", "program": "our DFT code", "known_error": "In our tests on over 100 crystals, our DFT code's and VASP's mean charges of an element differed by 0.01 e in the median, and by about 0.3 e at most, in perchlorates, where our DFT code's match a calculation with all the electrons."}, "notes": ["A Bader charge is not an oxidation state: in a salt it's usually smaller, and in an alloy it also counts how the atoms share the space.", "Our own script averages the atoms' charges, and gives any maximum of the density on a bond between two like atoms of a non-metal or metalloid to those atoms.", "The remaining notes are on the crystal's structure and ground state.", "The gap of a halide in r²SCAN is typically 25 to 35% too narrow, by our tests."], "caution": "The crystal's structure or ground state is in some doubt; see the notes after the results.", "values": {"mean_charges_e": {"K": 0.91, "H": 0.74, "F": -0.8}, "mean_basin_volumes_Å3": {"K": 19.0, "H": 0.9, "F": 17.1}}, "structure": {"cell": {"a": 8.322, "b": 6.351, "c": 6.056, "beta": 115.63}, "sites": [["K", "4e", 0, 0.1533, 0.25], ["H", "8f", 0.1348, 0.3986, 0.8059], ["F", "4e", 0, 0.7313, 0.25], ["F", "8f", 0.228, 0.4875, 0.3348]], "relaxed_in": "r²SCAN", "starting_structure": "a calculated one from the Alexandria database"}, "ground_state": {"method": "r²SCAN", "program": "our DFT code", "energy_above_hull_meV_per_atom": 10, "magnetic_order": "none"}, "notes_on_the_results": {"notes": ["The remaining notes are on the crystal's structure and ground state.", "The crystal's relaxation moved far from the starting structure.", "The crystal lies 10 meV per atom above another structure of this formula, one built by analogy with a form of CsH₂F₃, in space group P2_12_12_1."]}, "run_times": {"this_property": ["Our DFT code, r²SCAN single point with Bader charges (12 atoms, 294 k-points): 17 s on 4 vCPUs (Intel Xeon)."]}}